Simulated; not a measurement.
{"formula": "Cu2FeScO4", "space_group": "P-3m1", "property": "altermagnetism and spin splitting", "method": {"name": "r²SCAN+U (U = 2.5 eV on Fe)", "program": "dft", "known_error": "Its classing of a given order agreed with a second analysis for all 137 antiferromagnets in our tests, so it is as sure as the calculated order and structure."}, "notes": ["These values belong to the calculated collinear order, which may well not be the real one, and another order would have others.", "The remaining notes are on the crystal's structure and ground state.", "r²SCAN binds monovalent Cu in oxides too weakly against divalent Cu and the metal, by about 0.1 eV for each Cu atom in our test against measurement. So it makes Cu₂O unstable against CuO and Cu, though the real one is stable.", "In our tests on oxides, the gap in r²SCAN with a U missed measured ones by 0.5 eV on average, and was about as often too wide as too narrow.", "r²SCAN+U can choose the wrong magnetic order, or give one to a crystal that really has none."], "caution": "The crystal's structure or ground state is in some doubt; see the notes after the results.", "structure": {"cell": {"a": 3.137, "c": 11.36}, "sites": [["Cu", "2d", "1/3", "2/3", 0.2467], ["Fe", "1a", 0, 0, 0], ["Sc", "1b", 0, 0, 0.5], ["O", "2d", "1/3", "2/3", 0.0865], ["O", "2d", "1/3", "2/3", 0.4075]], "relaxed_in": "r²SCAN+U (U = 2.5 eV on Fe)", "starting_structure": "a calculated one from the Open Quantum Materials Database"}, "values": {"is_altermagnet": false, "largest_spin_moment_within_a_sphere_μB": 4.0}, "ground_state": {"method": "r²SCAN+U", "program": "dft", "energy_above_hull_meV_per_atom": 26, "magnetic_order": "antiferromagnetic"}, "notes_on_the_results": {"notes": ["In the calculated order, spins are opposed in 2/3 of the Fe–Fe pairs at 3.14 Å. The real crystal's pattern can be another.", "It isn't an altermagnet, since a translation takes one spin's atoms to the other's, which makes the two spins' bands the same at every k-point. None of the orders that were searched is one.", "The remaining notes are on the crystal's structure and ground state.", "In its magnetic order, a distortion shifts atoms by up to 0.01 Å, which is averaged out in the structure that is given."]}}